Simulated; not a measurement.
{"formula": "BiMg2VO6", "space_group": "Cmcm", "property": "quasiparticle band gap", "method": {"name": "G₀W₀ from r²SCAN with the DFT code's correction for the incomplete basis, without phonons or spin–orbit coupling, but for the values that name the coupling", "program": "The DFT code, with the basis correction from", "known_error": "In our tests on 28 compounds of Ti, V or Cr, G₀W₀ from r²SCAN with the basis correction and the self-energy's diagonal alone missed 9 measured band gaps by 0.3 eV on average (by 6% in the median) and by 0.9 at worst, and was too wide in 7 and too narrow in 2. It lay from 0.27 eV below to 2.61 eV above the 19 measured optical gaps, which excitons can lower, and differed from them by 32% in the median. Spin–orbit coupling was included in 24 of those tests."}, "notes": ["For the gap with spin–orbit coupling, each band edge is moved as the coupling moves it in r²SCAN.", "Excitons absorb light below this gap: by some tens of meV in a covalent semiconductor, by up to several tenths of an eV in an oxide, and by 1 to 4 eV where molecular ions or separate groups, such as NO₂⁻ or VO₄³⁻, hold them.", "Coordinates of k are in the reciprocal axes of the conventional cell."], "caution": "Some of these results are doubtful; see the notes after them.", "structure": {"cell": {"a": 7.909, "b": 12.312, "c": 5.448}, "sites": [["Bi", "4c", 0, 0.0921, 0.25], ["Mg", "8g", 0.1918, 0.4114, 0.25], ["V", "4c", 0, 0.6981, 0.25], ["O", "8e", 0.1693, 0, 0], ["O", "8f", 0, 0.3838, 0.0084], ["O", "8g", 0.1744, 0.7761, 0.25]], "relaxed_in": "r²SCAN", "starting_structure": "a calculated one from the Materials Project"}, "values": {"band_gap_eV": 5.42, "gap_type": "indirect, but nearly direct", "valence_top_at": "zone-boundary point k = (0, 1, 0)", "conduction_bottom_at": "zone-boundary point k = (0.5, 0.5, 0)", "least_direct_gap_eV": 5.44, "least_direct_gap_at": "near k = (0.5, 0, 0)", "numerical_error_eV": 0.26, "quasiparticle_weight_at_valence_top": 0.75, "quasiparticle_weight_at_conduction_bottom": 0.79, "gap_between_the_same_states_in_r²SCAN_eV": 3.74, "gap_between_the_same_states_with_bare_exchange_eV": null, "band_gap_with_spin_orbit_eV": 5.1, "least_direct_gap_with_spin_orbit_eV": 5.12}, "ground_state": {"method": "r²SCAN", "program": "dft", "energy_above_hull_meV_per_atom": 6, "band_gap_eV": 3.73, "band_gap_with_spin_orbit_eV": 3.42, "magnetic_order": "none"}, "notes_on_the_results": {"notes": ["Other k-points, in another valley or along a flat band, lie so near an edge in energy that whether the gap is direct is too close to tell. Taken at face value, the valence band is 0.01 eV lower at a point near k = (0.67, 0, 0) than at the zone-boundary point k = (0, 1, 0), and the conduction band is about as high at a point near k = (0.5, 0, 0) as at the zone-boundary point k = (0.5, 0.5, 0).", "In r²SCAN the conduction-band bottom is at a point near k = (0.46, 0, 0), where G₀W₀'s band is too near its own bottom to tell which is lower.", "On 27 k-points, with the screening and the empty bands cut off at 100 eV, G₀W₀'s gap is an unconverged 5.34 eV between the final edge states. Extrapolating the mesh, from 12 and 27 points, changes that by +0.01 eV. The DFT code's own correction for the incomplete basis, taken from two further runs on that finer mesh, one without it and one with it and with the program's own choice of bands and screening cutoff, changes it by +0.06 eV. An edge lies between the mesh's points, where the correction is interpolated. The numerical error is about ±0.26 eV, mostly from the basis. The basis's share of that error isn't measured for this crystal, but is taken as 40% of the correction, and at least 0.25 eV.", "An edge lies at a k-point that only the coarser mesh has, so the gap with bare exchange isn't given.", "The compact d levels of V converge very slowly with the basis in GW, so where they form a band edge, the gap rests on the DFT code's correction for that basis, and may be off by a few tenths of an eV. Its accuracy isn't established for V, where the error may be larger.", "As is usual, this G₀W₀ takes only the self-energy's diagonal, and linearises the quasiparticle equation. The weights Z are from the runs without the basis correction.", "The DFT code gives the quasiparticle levels and their correction for the basis, and our own scripts extrapolate them in k-points and interpolate them onto a denser mesh of k-points."]}, "run_times": {"this_property": ["G₀W₀@r²SCAN quasiparticle energies with their ground state (20 atoms, 12 k-points, 686 bands, 100 eV screening cutoff): 25 s on 4 vCPUs (AMD EPYC).", "G₀W₀@r²SCAN quasiparticle energies with their ground state (20 atoms, 3×3×3 k-mesh, 686 bands, 100 eV screening cutoff): 26 s on 16 vCPUs (Intel Xeon).", "r²SCAN single point with band energies, 2 runs (20 atoms, 48 k-points): 14 s (bands at 1 k-point) and 17 s (bands at 9 k-points) on 4 vCPUs (Intel Xeon).", "G₀W₀@r²SCAN quasiparticle energies without the basis correction, with their ground state (20 atoms, 3×3×3 k-mesh, 686 bands, 100 eV screening cutoff): 2.9 min on 4 vCPUs (Intel Xeon).", "G₀W₀@r²SCAN quasiparticle energies with the basis correction, with their ground state (20 atoms, 3×3×3 k-mesh, 455 bands, 100 eV screening cutoff): 2.0 min on 4 vCPUs (Intel Xeon).", "r²SCAN+SOC single point with band energies (20 atoms, 48 k-points, with a search for the band edges over many further k-points): 3 s on one H100 GPU.", "Together these used 30 vCPU-minutes and 3 s of an H100."]}}